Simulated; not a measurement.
{"formula": "AgBiS2", "space_group": "R-3m", "property": "band gap", "method": {"name": "HSE06, without phonons or spin–orbit coupling, but for the values that name the coupling", "program": "dft", "known_error": "In our tests on 56 compounds of Tl, Pb or Bi, HSE06 without spin–orbit coupling missed the measured gap by 0.5 eV on average, and was usually too wide."}, "notes": ["HSE06's band edges were sought on its k-mesh, at points where the ground state's bands lie at or near their edges, and where its own levels pointed to a narrower gap. So a place that symmetry doesn't fix is usually taken from those bands, and is only rough.", "The change that spin–orbit coupling makes to the gap is from HSE06 made self-consistent with it.", "In our tests on 16 gaps under 4 eV, HSE06 with the coupling was 0.2 eV narrower than measured on average, and it can be 1 eV narrower in an ionic crystal.", "Coordinates of k are in the reciprocal axes of the conventional cell.", "The remaining notes are on the crystal's structure and ground state.", "A measured crystal that otherwise matches it is reported with a distortion to a lower symmetry, which the calculated one lacks."], "structure": {"cell": {"a": 4.027, "c": 19.013}, "sites": [["Ag", "3a", 0, 0, 0], ["Bi", "3b", 0, 0, 0.5], ["S", "6c", 0, 0, 0.2525]], "relaxed_in": "r²SCAN", "starting_structure": "a calculated one from the Materials Project"}, "values": {"band_gap_eV": 1.11, "gap_type": "indirect", "valence_top_at": "near k = (0.22, 0.22, 0)", "conduction_bottom_at": "zone-boundary point k = (0, 0, 1.5)", "least_direct_gap_eV": 1.85, "least_direct_gap_at": "near k = (0.06, 0, 1.44)", "band_gap_with_spin_orbit_eV": 0.68, "least_direct_gap_with_spin_orbit_eV": 1.37}, "measured": ["Measured on AgBiS2 (alloy, Fm-3m): band gap 0.98 eV (295 K, UV-Vis-NIR absorption).", "Measured on AgBiS2 (phase not stated): band gap 0.9 eV (reflectivity).", "Measured on AgBiS2 (phase not stated): optical gap 0.9 eV (reflectivity)."], "ground_state": {"method": "r²SCAN", "program": "dft", "energy_above_hull_meV_per_atom": 10, "band_gap_eV": 0.78, "band_gap_with_spin_orbit_eV": 0.37, "magnetic_order": "none"}, "notes_on_the_results": {"notes": ["The remaining notes are on the crystal's structure and ground state.", "The crystal lies 10 meV per atom above another structure of this formula, one from our own calculations in space group P3_121."]}, "run_times": {"this_property": ["HSE06 single point with band energies, 2 runs (4 atoms): 7 s (49 k-points, bands at 3 k-points) and 36 s (196 k-points, bands at 6 k-points) on 16 vCPUs (AMD EPYC).", "HSE06 single point (4 atoms, 196 k-points): 13 s on 16 vCPUs (AMD EPYC).", "HSE06+SOC single point with band energies (4 atoms, 49 k-points, bands at 3 k-points): 36 s on 16 vCPUs (AMD EPYC).", "Together these used 25 vCPU-minutes."]}}